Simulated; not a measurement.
{"formula": "BaCaLaSbO6", "space_group": "P-1", "property": "effective masses", "method": {"name": "r²SCAN without spin–orbit coupling or phonons, as the bare bands' conductivity masses, averaged over each edge's carriers at 300 K", "program": "The DFT code and BoltzTraP2 26.3.1", "known_error": "We have no test on bands as narrow as its holes', whose masses depend strongly on the functional, and whose real carriers often hop as small polarons, while in our tests the electrons' masses of 12 semiconductors were 8% off HSE06's."}, "notes": ["A carrier's mass is the harmonic mean over directions.", "The distance to the next band is the least at one k-point, among the states within 0.1 eV of the edge.", "Coordinates of k are in the reciprocal axes of the conventional cell.", "The remaining notes are on the crystal's structure and ground state.", "The gap in r²SCAN is typically 20 to 30% too narrow, by our tests."], "caution": "Some of these results are doubtful; see the notes after them.", "values": {"electron_mass_mₑ": 0.71, "electron_masses_by_direction_mₑ": {"at 5° from [1−10]": 0.62, "at 5° from the normal to the ab plane": 0.75, "along [110]": 0.79}, "electron_density_of_states_mass_mₑ": 0.7, "effective_density_of_conduction_states_at_300_K_per_cm3": 1.5e+19, "conduction_bottom_at": "zone-boundary point k = (0.5, −0.5, 0)", "distance_to_the_next_conduction_band_eV": 0.17, "hole_mass_mₑ": 3.3, "hole_masses_by_direction_mₑ": {"at 6° from the normal to the ab plane": 1.8, "at 7° from [1−10]": 3.3, "at 4° from [110]": 20}, "hole_density_of_states_mass_mₑ": 5.8, "effective_density_of_valence_states_at_300_K_per_cm3": 3.5e+20, "valence_top_at": "zone-boundary point k = (0.5, 0, −0.5)", "distance_to_the_next_valence_band_eV": 0.0}, "structure": {"cell": {"a": 5.957, "b": 5.987, "c": 8.541, "alpha": 90.33, "beta": 90.42, "gamma": 90.24}, "sites": [["Ba", "2i", 0.0082, 0.5271, 0.75], ["Ca", "2i", 0.4984, 0.9698, 0.2452], ["La", "1a", 0, 0, 0], ["La", "1h", 0.5, 0.5, 0.5], ["Sb", "1b", 0, 0, 0.5], ["Sb", "1e", 0.5, 0.5, 0], ["O", "2i", 0.1009, 0.9871, 0.2741], ["O", "2i", 0.1787, 0.2767, 0.5256], ["O", "2i", 0.2218, 0.3202, 0.9846], ["O", "2i", 0.2752, 0.8256, 0.5644], ["O", "2i", 0.3323, 0.7823, 0.9431], ["O", "2i", 0.4473, 0.5695, 0.2269]], "relaxed_in": "r²SCAN", "starting_structure": "a calculated one from the Alexandria database"}, "ground_state": {"method": "r²SCAN", "program": "dft", "energy_above_hull_meV_per_atom": 75, "magnetic_order": "none"}, "notes_on_the_results": {"notes": ["A check of the slopes at some points suggests that the interpolation makes the holes about 8% too heavy."]}, "run_times": {"this_property": ["r²SCAN single point with band energies, 5 runs (20 atoms, 36 k-points): from 18 s (bands at 98 k-points) to 31 s (bands at 265 k-points) on 16 vCPUs, summing to 2.0 min.", "BoltzTraP2, band interpolation and Boltzmann transport (20 atoms, 9 bands, 624 irreducible k-points): 8 s on 4 vCPUs (AMD EPYC).", "Together these used 33 vCPU-minutes."]}}